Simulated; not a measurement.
{"formula": "Co(H2PO2)Cl·H2O", "space_group": "Pbca", "property": "refractive index and optical absorption", "method": {"name": "r²SCAN+U+rVV10 by independent particles, moved to HSE06's gap, without excitons, local fields, phonons or spin–orbit coupling", "program": "dft", "known_error": "We have no test on magnets, and in our tests on 54 other crystals with direct gaps over 1.2 eV, it missed the refractive index measured below the gap by 3% on average."}, "notes": ["In a magnet one shift for all transitions is crude, and those within an ion's own shell, which colour many such crystals, are missing. Local fields would lower the index and the absorption most for light polarised perpendicular to its layers. In our tests on four layered semiconductors, that index less the one within the layers was 0.2 to 0.6 too high, so a large birefringence may be half the real one, and a small one many times too small or of the wrong sign.", "The onsets share the error of HSE06's gap. In our tests on 44 magnetic insulators of 3d metals, HSE06 missed the measured gap, mostly an edge of absorption, by 0.7 eV on average, and was usually too wide.", "The remaining notes are on the crystal's structure and ground state.", "In our tests on oxides, the gap in r²SCAN with a U missed measured ones by 0.5 eV on average, and was about as often too wide as too narrow.", "r²SCAN+U+rVV10 can choose the wrong magnetic order, or give one to a crystal that really has none."], "caution": "The crystal's structure or ground state is in some doubt; see the notes after the results.", "structure": {"cell": {"a": 7.392, "b": 12.852, "c": 9.408}, "sites": [["Co", "8c", 0.1164, 0, 0.145], ["H", "8c", 0.0707, 0.5885, 0.0775], ["H", "8c", 0.1364, 0.7154, 0.284], ["H", "8c", 0.1989, 0.5902, 0.9407], ["H", "8c", 0.202, 0.2265, 0.4854], ["P", "8c", 0.2262, 0.656, 0.387], ["O", "8c", 0.0835, 0.5891, 0.4619], ["O", "8c", 0.118, 0.0958, 0.3205], ["O", "8c", 0.1965, 0.594, 0.0438], ["Cl", "8c", 0.1235, 0.1042, 0.7355]], "relaxed_in": "r²SCAN+U+rVV10 (U = 2.3 eV on Co)", "starting_structure": "a measured one from the Crystallography Open Database"}, "values": {"refractive_index_at_long_wavelengths": 1.68, "electronic_permittivity": 2.84, "refractive_index_at_589_nm": 1.7, "refractive_index_at_589_nm_by_polarisation": {"along a": 1.74, "along b": 1.68, "along c": 1.7}, "birefringence_at_long_wavelengths": 0.053, "birefringence_at_589_nm": 0.056, "abbe_number": 49, "onset_of_direct_absorption_at_1_per_μm_eV": 4.85, "onset_above_band_gap_eV": 0.03, "onset_of_direct_absorption_at_10_per_μm_eV": 6.9, "direct_absorption_at_589_nm_per_μm": 0, "efficiency_of_an_ideal_solar_cell_0.5_μm_thick_by_direct_absorption_percent": 0.0}, "ground_state": {"method": "r²SCAN+U+rVV10", "program": "dft", "energy_above_hull_meV_per_atom": 15, "magnetic_order": "antiferromagnetic"}, "notes_on_the_results": {"notes": ["Every transition is moved up by 1.11 eV, which makes the least direct gap 4.82 eV, as in HSE06. That is also its band gap.", "The transition across r²SCAN+U+rVV10's least direct gap, at Γ, is weak: its Kane energy 2|p|²/m is 0.03 eV, as a mean over polarisations (0.09 along a, 0.01 along b and 0.00 along c). That is summed over the 4 transitions within about 0.03 eV of the lowest. The first transition at that point whose mean Kane energy is 1 eV or more lies 2.19 eV higher.", "Some polarisation reaches 1 per μm at 4.82 eV, and at 5.58 eV all of them do, a spread of 0.76 eV. By axis, it is first reached at 4.82 eV along a, 5.58 eV along b and 4.94 eV along c. In between, the strongest absorption falls back to 0.87 per μm, at 5.15 eV.", "Up to 12 eV, the mean ε₂, smoothed by 0.1 eV, has peaks of 1.8 at 7.3 eV and 3.1 at 10.6 eV.", "The remaining notes are on the crystal's structure and ground state.", "The lowest calculated mixture of competing phases rests on the fitted energy of Co, with which that metal's compounds are usually off by 0.1 eV for each of its atoms, and seldom by over 0.3. Alloys and other metal-rich compounds of Co are left out in r²SCAN+U+rVV10, and one of them might lower the mixture."]}, "run_times": {"this_property": ["HSE06 single point with band energies (80 atoms, 8 k-points, bands at 4 k-points, spin-polarised): 2.2 min on 32 vCPUs (AMD EPYC).", "r²SCAN+U+rVV10 single point with independent-particle optics (80 atoms, 48 k-points, 24-point k-mesh for the optics, 450 bands, k·p interpolation between the k-points, spin-polarised): 4.2 min on 16 vCPUs (AMD EPYC).", "r²SCAN+U+rVV10 single point with independent-particle optics (80 atoms, 48 k-points, 1 k-point for the optics, 165 empty bands, spin-polarised): 8.6 min on 16 vCPUs (AMD EPYC).", "Together these used 4.6 vCPU-hours."]}}